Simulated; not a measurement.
{"property": "capture of carriers at a defect's level", "host": "β-Ga₂O₃", "formula": "Ga2O3", "space_group": "C2/m", "defect": "Fe on a site of Ga next to Zn on a site of Ga", "symbol": "Fe_Ga–Zn_Ga", "level": "(+1/0)", "lies_on": "site 1 of Ga's 2 kinds (4 O at a mean 1.84 Å in the crystal) and site 2 of Ga's 2 kinds (6 O at a mean 2.00 Å in the crystal)", "series": ["Capture at the levels of Fe_Ga–Zn_Ga in β-Ga₂O₃", "Capture at the (+1/0) level of Fe_Ga in β-Ga₂O₃, alone and with a neighbouring defect", "Capture at the (+1/0) level of Zn_Ga in β-Ga₂O₃, alone and with a neighbouring defect"], "method": "Every value is calculated by DFT, and not measured, in our plane-wave PAW DFT code. Each is under its method's name: the screened hybrid HSE06; DD-r²SCAN, which is r²SCAN with a share of 1/ε∞ = 0.265 of unscreened exact exchange; the middle-range hybrid HISS; or plain r²SCAN, whose gap is too narrow. The cell has 170 sites, on r²SCAN's lattice, with one mean-value k-point and smooth cutoffs centred on 510 eV (HSE06 and HISS) and 540 eV (DD-r²SCAN and r²SCAN). Each charge's start came from a search of many sites, shapes and spins in r²SCAN and HSE06, on an earlier build. HSE06 relaxed those starts. To find two states that a downhill path joins, one charge's structure is then given the other charge and relaxed. Each method relaxed both states at those spins, and followed each along the line through the minima, with closed shells kept unpolarised. Lower electronic states were searched for at both minima's structures, and not at the other points. The points take a looser SCF tolerance than the default, which moved a test's energy by under 0.2 meV. Where the carrier leaves its orbital on the defect, the difference of the two curves is extended as a straight line. Levels have Kumagai and Oba's correction (Phys. Rev. B 89, 195205), and count from that method's own band edges. The ions beyond the cell are added, as a second vibration that a point charge displaces, to the relaxation energies, Huang–Rhys factors, light, barriers and cross-sections. Cross-sections follow Alkauskas, Yan and Van de Walle (Phys. Rev. B 90, 075202), on each method's anharmonic curves. All take HSE06's electron–phonon coupling with the bands within 26 meV of the edge, uncorrected for the cell's charge, and a point charge's Sommerfeld factor at HSE06's harmonic mean mass. That analysis is by our own code. There is no spin–orbit coupling, dispersion term, vibrational entropy or narrowing of the gap by vibrations.", "lab_check": {"result": "This kind missed most of the marks that were set before it was compared with measurements. Only its levels passed. The figures are HSE06's, mostly for Si, Ge and GaN, and no gate oxide or silicon nitride was checked.", "levels": "Passed in HSE06 and DD-r²SCAN, and missed in the other two. 55 of 57 were found, and missed by 0.13 eV on average (10% of the gap), and by up to 0.67. DD-r²SCAN's missed by 0.13, HISS's by 0.18 and r²SCAN's by 0.28. Differences within a host missed by 0.14 eV, which is 90% of their mean size, though those over 0.2 eV had the right sign in 93% of pairs. The only three in oxides (Ga₂O₃ and ZnO) were all about 0.4 eV too shallow (34 to 71% of their depth). HSE06's gaps of GaN and AlN are 8% too narrow, and the other hybrids' 5 to 16% too wide. Oxides' gaps may be further off.", "relaxation_energies": "Missed. 20 were too large by 0.17 eV on average (53% of the measured mean), as an offset and not a factor, and the other hybrids' were larger still. In GaN about 0.07 eV of that comes from how the measured ones are defined. Changes within a host were good to 28%, and those over 0.1 eV had the right sign in 96% of pairs. Ten phonon energies were 37% too low, largely as they leave out the ions beyond the cell.", "light": "Missed. All 16 energies were too low, by 0.45 eV on average (17%; DD-r²SCAN's missed by 12% and HISS's by 11%) and by up to 1.3 in ZnO, though changes over 0.2 eV within a host all had the right sign. Ten widths in GaN were within 11% on average, but their order was unreliable.", "cross_sections": "Missed badly. 30 of 44 got a value. The 16 that release under three times their relaxation energy were off by a median factor of 10, and by up to 10⁵. The other 14 were off by a median factor of about 6,000, and by up to 10¹⁰ or more, nearly all too low, as were all 7 at attractive centres.", "barriers": "Missed. The cross-sections' own had a value for only 11, which missed by 0.02 eV on average, or as much as their size. Of the 16 classical barriers on the curves, 8 were under 0.1 eV, and the rest were 0.12 to 2.3 eV. So a high barrier or a small cross-section here doesn't show that the real capture is slow."}, "known_error": "A random sample, of 69 levels of 25 defects, was repeated in HSE06 in a cell about twice as large, at one k-point. In gaps over 2 eV the levels moved by 0.3% of the gap on average, the relaxation energies by 1.5% of their mean and the barriers by 5% of theirs. In narrower gaps those were 1.3%, 7% and 27%, the last mostly in a few cases. Cross-sections typically moved under twofold, but at worst by over 10⁵ (in Ge). By the later, fuller set of those repeats, about one in nine distances between the minima, and one in seven Huang–Rhys factors, moved by 10% or more. Searching 26 crossings in all coordinates changed their barriers by about 20% of their mean, and lowered 5 by over 0.1 eV. In a small cell, VASP's HSE06 repeated 172 sums of the two relaxation energies to 0.3% of their mean in the wider gaps, and to 0.5% in the narrower. In one more it ended in another electronic state, and was 55% higher. A barrier that rests on an extended curve is rough. Searching 61 defects again, with three times the random moves, found a lower state at 7 of their 183 stable charges (4%).", "definitions": "Q is the mass-weighted distance along the straight line from the higher charge's minimum (x = 0) to the lower's (x = 1). A charge's relaxation energy is its energy at the other's structure above its own minimum. Its phonon energy is from the cell's curvature along Q about that minimum, and its Huang–Rhys factor counts the phonons in its relaxation. A barrier on the curves is the least classical energy at which the two states meet, with the carrier at its band's edge. Tunnelling or a crossing off the line can make a real activation energy far lower, and a repulsive centre's field adds to it. Marcus's is (released − λ)²/4λ, for the mean relaxation energy λ, where the two are within twofold. A capture is inverted if it releases more than the final charge's relaxation energy. Light's energies are vertical ones, between the level and that band's edge. They're given where they lie in the gap and both charges keep the carrier on the defect, and don't show that it glows. A width is at half height, for a Gaussian. It takes one vibration along the line for all those in the cell, and so is narrower than they would give wherever soft and stiff ones both take part. A cross-section is for direct capture by many phonons alone, into one final structure, and is the coefficient over √(3kT/m), with the density-of-states mass. It leaves out capture through excited or hydrogen-like states, other vibrations, Auger capture and light, so a real one can be far larger. The carrier is taken to be in its band, though many oxides trap holes by themselves. A host's atom between the sites, with an empty site beside it, has sometimes just swung aside by about 1 Å, with its bonds whole. A small v is a vacancy.", "notes_with_values_in_HSE06_unless_they_name_another_method": ["In this host HSE06 traps a hole with no defect, about 0.24 eV from its band's edge. So a defect binds one only by as much as its level is deeper than that.", "Some of these results are doubtful; see the notes after them."], "band_gap_eV": {"HSE06": 4.21, "DD-r²SCAN": 5.54, "HISS": 5.39, "r²SCAN": 3.02}, "level_above_valence_band_eV": {"HSE06": 0.66, "DD-r²SCAN": 0.89, "HISS": 0.8, "r²SCAN": 0.57}, "distance_between_the_minima_u½Å": {"HSE06": 2.01, "DD-r²SCAN": 1.96, "HISS": 2.13, "r²SCAN": 1.85}, "longest_move_of_an_atom_Å": {"HSE06": 0.17, "DD-r²SCAN": 0.15, "HISS": 0.18, "r²SCAN": 0.17}, "part_of_each_relaxation_energy_from_ions_beyond_the_cell_eV": 0.3, "states": [{"charge": 1, "net_spin_μB": 3, "structure_in_HSE06": "One Fe lies on a 6-fold site of Ga, with 6 O at 1.71 to 2.00 Å. One Zn lies on a 4-fold site of Ga, with 4 O at 1.88 to 2.07 Å. Those two atoms are 3.43 Å apart.", "relaxation_is_a_rough_one_from_an_extended_curve_in": "r²SCAN", "relaxation_energy_eV": {"HSE06": 0.91, "DD-r²SCAN": 0.74, "HISS": 0.98, "r²SCAN": 0.86}, "phonon_energy_meV": {"HSE06": 39, "DD-r²SCAN": 38, "HISS": 38, "r²SCAN": 39}, "Huang_Rhys_factor": {"HSE06": 20.0, "DD-r²SCAN": 15.0, "HISS": 22.0, "r²SCAN": 18.0}}, {"charge": 0, "net_spin_μB": 4, "structure_in_HSE06": "One Fe lies on a 6-fold site of Ga, with 6 O at 1.74 to 2.13 Å. One Zn lies on a 4-fold site of Ga, with 4 O at 1.90 to 2.03 Å. Those two atoms are 3.37 Å apart.", "relaxation_energy_eV": {"HSE06": 1.1, "DD-r²SCAN": 1.1, "HISS": 1.2, "r²SCAN": 0.97}, "phonon_energy_meV": {"HSE06": 40, "DD-r²SCAN": 41, "HISS": 40, "r²SCAN": 40}, "Huang_Rhys_factor": {"HSE06": 24.0, "DD-r²SCAN": 23.0, "HISS": 26.0, "r²SCAN": 21.0}}], "electron_capture": {"reaction": "Fe_Ga–Zn_Ga(+1) + e⁻ → Fe_Ga–Zn_Ga(0)", "centre": "attractive", "energy_released_eV": {"HSE06": 3.55, "DD-r²SCAN": 4.65, "HISS": 4.59, "r²SCAN": 2.45}, "barrier_rests_on_an_extended_curve_in": "HSE06, DD-r²SCAN, HISS and r²SCAN", "barrier_on_the_curves_eV": {"DD-r²SCAN": "over 2.5"}, "Marcus's_barrier_eV": {"HSE06": 1.61, "DD-r²SCAN": "over 2.5", "HISS": "over 2.5", "r²SCAN": 0.64}, "emitted_light_eV": {"HSE06": 2.45, "DD-r²SCAN": 3.55, "HISS": 3.39, "r²SCAN": 1.48}, "its_width_at_0_K_eV": {"HSE06": 0.57, "DD-r²SCAN": 0.59, "HISS": 0.6, "r²SCAN": 0.54}, "absorbed_light_that_frees_the_carrier_eV": {"DD-r²SCAN": 5.39}, "doubts_on_the_cross_section": "In HSE06 the capture releases over three times its relaxation energy, where one vibration gives far too little, and other routes usually take over. An attractive centre often captures much faster through its hydrogen-like states.", "direct_multiphonon_cross_section_at_300_K_cm²": {"HSE06": "under 1e-24", "DD-r²SCAN": "under 1e-24", "HISS": "under 1e-24", "r²SCAN": 1.1e-21}, "in_HSE06": {"coupling_eV_per_u½Å": 0.0049, "coupling_taken_at": "Fe_Ga–Zn_Ga(+1)", "Sommerfeld_factor_at_300_K": 7.7}}, "hole_capture": {"reaction": "Fe_Ga–Zn_Ga(0) + h⁺ → Fe_Ga–Zn_Ga(+1)", "centre": "neutral", "energy_released_eV": {"HSE06": 0.66, "DD-r²SCAN": 0.89, "HISS": 0.8, "r²SCAN": 0.57}, "barrier_rests_on_an_extended_curve_in": "DD-r²SCAN and r²SCAN", "barrier_on_the_curves_eV": {"HSE06": 0.02, "DD-r²SCAN": 0.0, "HISS": 0.01, "r²SCAN": 0.03}, "Marcus's_barrier_eV": {"HSE06": 0.03, "DD-r²SCAN": 0.0, "HISS": 0.02, "r²SCAN": 0.03}, "emitted_light_eV": {"DD-r²SCAN": 0.16}, "absorbed_light_that_frees_the_carrier_eV": {"HSE06": 1.76, "DD-r²SCAN": 2.0, "HISS": 2.0, "r²SCAN": 1.55}, "direct_multiphonon_cross_section_at_300_K_cm²": {"HSE06": 2.5e-15, "DD-r²SCAN": 4.9e-15, "HISS": 3.8e-15, "r²SCAN": 1.6e-15}, "its_range_among_the_hybrids_in_decades": 0.3, "in_HSE06": {"coupling_eV_per_u½Å": 0.016, "coupling_taken_at": "Fe_Ga–Zn_Ga(+1)", "Sommerfeld_factor_at_300_K": 1.0, "coefficient_at_300_K_cm³_per_s": 1.5e-08, "cross_section_cm²": {"150 K": 3.5e-15, "450 K": 2e-15}, "its_activation_energy_near_300_K_eV": -0.01}}, "agreement_between_methods": {"the_level_lies": {"in the gap's lower half": "HSE06, DD-r²SCAN, HISS and r²SCAN"}, "the_lower_barrier_on_the_curves_is": {"the hole's": "HSE06, DD-r²SCAN, HISS and r²SCAN"}, "the_electron's_capture_is": {"inverted": "HSE06, DD-r²SCAN, HISS and r²SCAN"}, "the_hole's_capture_is": {"not inverted": "HSE06, HISS and r²SCAN", "inverted": "DD-r²SCAN"}, "range_of_λ_among_the_hybrids_as_percent_of_its_mean": 17}, "atoms_in_HSE06": {"orbital_that_takes_the_carrier": "By Löwdin's projections at x = 0.5 and one k-point, which can make like atoms differ, it has 29% on Fe1 (mostly d), 20% on O2 (mostly p), 14% on O6 (mostly p), 14% on O8 (mostly p) and 10% on O3 (mostly p), and 1% on the half of the atoms that is furthest from the defect.", "bonds_and_near_distances_that_change_most_Å_from_+1_to_0": ["O8–Fe1 1.969 → 2.134", "O2–Fe1 1.808 → 1.961", "Ga3–O2 2.073 → 1.940", "Ga2–O8 2.158 → 2.054", "O6–Fe1 1.900 → 1.981", "Ga1–O2 1.930 → 1.852"], "columns": "atom | place at x = 0, in Å from the defect's middle | move to x = 1, in Å | moments at x = 0 and 1, in μB | Bader charges likewise", "nearest_atoms": ["Fe1 | 0.07 0.75 1.54 | -0.01 0.01 -0.01 | 2.67 3.51 | 2.03 2.02", "Zn1 | -0.07 -0.75 -1.54 | 0.00 0.02 0.06 | 0.01 0.01 | 1.36 1.36", "O1 | 0.35 -0.56 0.48 | 0.02 -0.04 0.01 | 0.23 0.07 | -0.96 -1.06", "O2 | 0.36 2.14 0.42 | 0.05 0.15 -0.07 | 0.06 0.15 | -1.11 -1.28", "O3 | -1.77 0.77 1.23 | -0.06 0.00 -0.03 | 0.04 0.08 | -1.19 -1.26", "O4 | -1.08 -2.33 -1.68 | 0.00 0.01 -0.01 | 0.00 0.00 | -1.32 -1.32", "O5 | -1.12 0.81 -1.70 | 0.01 0.03 -0.02 | 0.01 0.00 | -1.32 -1.33", "O6 | 1.88 0.77 2.13 | 0.06 -0.01 0.06 | -0.05 0.04 | -1.19 -1.28", "O7 | 1.36 -0.76 -2.81 | -0.01 0.01 0.02 | 0.00 0.00 | -1.33 -1.33", "O8 | -0.11 -0.66 2.90 | 0.01 -0.13 0.08 | -0.03 0.07 | -1.23 -1.32", "O9 | -0.11 2.20 2.90 | 0.00 -0.01 -0.02 | -0.01 0.00 | -1.26 -1.27", "Ga1 | -0.07 2.24 -1.46 | 0.00 0.04 0.01 | 0.01 0.01 | 1.98 1.98", "Ga2 | 0.06 -2.34 1.56 | -0.01 0.04 0.03 | 0.01 0.01 | 2.04 2.05", "Ga3 | 0.06 3.84 1.57 | 0.02 -0.01 -0.09 | 0.01 0.01 | 2.05 2.05"]}, "curves_in_HSE06": {"columns": "x | Q in u½Å | the cell's energy in eV above its own minimum, of Fe_Ga–Zn_Ga(+1) | of Fe_Ga–Zn_Ga(0). Brackets mark a point that the curve leaves out, as one charge's electrons are changing their state there or before it, and a dash one that wasn't obtained.", "points": ["-1.66 | -3.34 | 2.637 | –", "-1.27 | -2.55 | 1.429 | –", "-0.87 | -1.74 | 0.625 | (2.754)", "-0.45 | -0.90 | 0.158 | 1.696", "0.00 | 0.00 | 0.000 | 0.803", "0.25 | 0.50 | 0.044 | 0.447", "0.50 | 1.00 | 0.169 | 0.196", "0.75 | 1.51 | 0.365 | 0.048", "1.00 | 2.01 | 0.614 | 0.000", "1.42 | 2.86 | (0.786) | 0.135", "1.90 | 3.81 | – | 0.593", "2.39 | 4.79 | – | 1.393", "2.91 | 5.84 | – | 2.575"]}, "host_crystal": {"primitive_cell_Å": ["0.0000 3.0398 0.0000", "-1.3888 0.0000 5.6410", "6.1283 -1.5199 0.0022"], "supercell_matrix": [[-2, -2, -1], [-4, 1, 0], [1, -1, -2]], "nearest_image_Å": 12.6, "means_over_directions_in_r²SCAN": {"optical_permittivity": 3.78, "static_permittivity": 11.0, "mean_longitudinal_optical_phonon_meV": 80}, "masses_of_one_band_and_valley_in_HSE06": {"electron": {"density_of_states": 0.27, "harmonic_mean": 0.27}, "hole": {"density_of_states": 3.7, "harmonic_mean": 3.6}}}, "notes_on_the_results": {"notes_with_values_in_HSE06_unless_they_name_another_method": ["In the search for starts Fe_Ga–Zn_Ga(+1) had another spin within 0.1 eV, so its spin is undecided.", "At the other charge's structure Fe_Ga–Zn_Ga(+1) has a lower electronic state than the one whose values are given: by 0.07 eV in HISS (net spin 3 μB).", "At the other charge's structure Fe_Ga–Zn_Ga(0) has a lower electronic state than the one whose values are given: by 0.25 eV in r²SCAN (net spin 2 μB).", "In DD-r²SCAN the carrier changes its orbital on the defect between the minima. The curves keep to one orbital, so barriers beyond that change are less sure."]}, "run_times": ["HSE06 relaxation and search for lower electronic states in our DFT code, 3 runs (170 atoms): 26 to 58 s each on one H100.", "HSE06 in our DFT code: both charges' relaxations, the points of both curves, and the searches for lower electronic states (170 atoms): 341 s on one H100.", "HSE06 relaxation of the perfect supercell, and band edges in the primitive cell, in our DFT code (170 atoms): 19 s on one H200.", "HSE06 electron–phonon couplings with the band edges in our DFT code (170 atoms): 118 s on one H100.", "DD-r²SCAN in our DFT code: both charges' relaxations, the points of both curves, and the searches for lower electronic states (170 atoms): 533 s on one H100.", "DD-r²SCAN relaxation of the perfect supercell, and band edges in the primitive cell, in our DFT code (170 atoms): 17 s on one H200.", "HISS in our DFT code: both charges' relaxations, the points of both curves, and the searches for lower electronic states (170 atoms): 344 s on one H100.", "HISS relaxation of the perfect supercell, and band edges in the primitive cell, in our DFT code (170 atoms): 51 s on one H200.", "r²SCAN in our DFT code: both charges' relaxations, the points of both curves, and the searches for lower electronic states (170 atoms): 1,365 s on 32 vCPUs (Intel Xeon 6975P-C).", "r²SCAN relaxation of the perfect supercell, and band edges in the primitive cell, in our DFT code (170 atoms): 20 s on 32 vCPUs (AMD EPYC)."]}